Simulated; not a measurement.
{"formula": "Y4SnN3", "space_group": "P6_3/mmc", "property": "Bader charges", "method": {"name": "r²SCAN, with Bader's analysis of the density", "program": "our DFT code", "known_error": "In our tests on over 100 crystals, our DFT code's and VASP's mean charges of an element differed by 0.01 e in the median, and by about 0.3 e at most, in perchlorates, where our DFT code's match a calculation with all the electrons."}, "notes": ["Sites are numbered by element in the order of the structure's list, and are given only where an element's atoms differ by 0.05 e or more.", "A Bader charge is not an oxidation state: in a salt it's usually smaller, and in an alloy it also counts how the atoms share the space.", "Our own script averages the atoms' charges, and gives any maximum of the density on a bond between two like atoms of a non-metal or metalloid to those atoms.", "Electrons between the atoms, as in an electride, count as an atom's unless the density has a maximum there.", "The values leave out spin–orbit coupling."], "structure": {"cell": {"a": 3.506, "c": 26.522}, "sites": [["Y", "4e", 0, 0, 0.1547], ["Y", "4f", "1/3", "2/3", 0.0514], ["Sn", "2c", "1/3", "2/3", 0.25], ["N", "2a", 0, 0, 0], ["N", "4f", "1/3", "2/3", 0.6086]], "relaxed_in": "r²SCAN", "starting_structure": "a calculated one from the Open Quantum Materials Database"}, "values": {"mean_charges_e": {"Y": 1.81, "Sn": -1.21, "N": -2.0}, "charges_of_unlike_sites_e": {"Y1": 1.73, "Y2": 1.88}, "mean_basin_volumes_Å3": {"Y": 14.3, "Sn": 34.5, "N": 16.5}}, "ground_state": {"method": "r²SCAN", "program": "our DFT code", "energy_above_hull_meV_per_atom": 35, "magnetic_order": "none"}, "run_times": {"this_property": ["Our DFT code, r²SCAN single point with Bader charges (16 atoms, 392 k-points): 26 s on 4 vCPUs (AMD EPYC)."]}}